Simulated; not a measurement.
{"formula": "Mg6ZnGa2", "space_group": "C2/m", "property": "relaxed structure and formation energy", "method": {"name": "r²SCAN", "program": "dft", "known_error": "On alloys and other crystals with few anions or none in our tests, it missed measured formation enthalpies by 0.05 eV per atom and volumes by 1.5% on average. Its competing phases and elements may have used any of our builds. Put on one zero, their energies agreed within 0.13 meV per atom in nine of ten, but about one magnetic run in fifty ended in another state."}, "notes": ["The hull is built from a list of measured and predicted phases of these elements, in the same method. Most of those were relaxed by a learned potential and then loosely by DFT, which in a few left the potential's cell as it was.", "The states at the Fermi level are averaged over about 0.1 eV.", "A label such as Mg1 counts that element's sites, in the structure's order.", "The formation energy is relative to hcp Mg, hcp Zn and α-Ga.", "Our list of phases has no other structure of this formula, so none was compared."], "values": {"formation_energy_eV_per_atom": -0.054, "energy_above_hull_meV_per_atom": 84, "cohesive_energy_eV_per_atom": 1.99, "band_gap_eV": 0.0, "states_at_fermi_level_per_eV_per_atom": 0.35, "unenhanced_sommerfeld_coefficient_mJ_per_K2_per_mol_of_atoms": 0.83, "density_g_per_cm3": 3.31, "volume_Å3_per_atom": 19.55, "magnetic_order": "none", "dimensions_of_bonding": 3, "is_polar": false, "nearest_neighbours_Å": {"Mg–Zn": 2.83, "Mg–Ga": 2.92}, "neighbours": {"Mg1": "1 Zn at 2.83 Å, 3 Ga at 2.93 Å and 8 Mg at 3.01 to 3.28 Å [cuboctahedron]", "Mg2": "3 Ga (1 at 2.92 and 2 at 3.05 Å) and 9 Mg at 2.99 to 3.19 Å [cuboctahedron]", "Mg3": "4 Ga (1 at 2.92, 1 at 3.02 and 2 at 3.09 Å), 3 Zn (2 at 2.92 and 1 at 3.02 Å) and 5 Mg (2 at 3.01, 2 at 3.07 and 1 at 3.11 Å) [cuboctahedron]", "Zn": "8 Mg (2 at 2.83, 4 at 2.92 and 2 at 3.02 Å) and 4 Ga at 3.15 Å [cuboctahedron]", "Ga": "10 Mg at 2.92 to 3.09 Å and 2 Zn at 3.15 Å [cuboctahedron]"}, "lowest_mixture_of_other_formulas": [{"formula": "Mg5Ga2", "space_group": "Ibam", "share_of_atoms": 0.778, "formation_energy_eV_per_atom": -0.142, "structure_is_from": "the Materials Project"}, {"formula": "MgZn2", "space_group": "P6_3/mmc", "share_of_atoms": 0.167, "formation_energy_eV_per_atom": -0.165, "structure_is_from": "the Materials Project"}, {"formula": "Mg", "share_of_atoms": 0.056}], "energy_above_that_mixture_meV_per_atom": 84}, "structure": {"cell": {"a": 9.245, "b": 4.395, "c": 8.947, "beta": 104.55}, "sites": [["Mg", "4i", 0.0016, 0, 0.6838], ["Mg", "4i", 0.3326, 0, 0.4443], ["Mg", "4i", 0.3371, 0, 0.0973], ["Zn", "2a", 0, 0, 0], ["Ga", "4i", 0.3289, 0, 0.7695]], "relaxed_in": "r²SCAN", "before_relaxation": {"source": "a calculated one from the Alexandria database", "space_group": "C2/m", "cell": {"a": 8.606, "b": 4.758, "c": 8.924, "beta": 95.82}, "sites": [["Mg", "4i", 0.0028, 0, 0.6848], ["Mg", "4i", 0.3322, 0, 0.4438], ["Mg", "4i", 0.3352, 0, 0.0985], ["Zn", "2a", 0, 0, 0], ["Ga", "4i", 0.3315, 0, 0.7673]]}}, "notes_on_the_results": {"notes": ["DFT reaches this structure both by itself and after a learned potential has taken the relaxation's first steps. No distortion of lower symmetry was looked for, except any that an order of spins or orbitals brings, so the crystal may be unstable against one.", "No moments survive from a start with parallel spins."]}, "run_times": {"relaxation_and_ground_state": ["The learned potential PET-MAD, first guess at the structure, which DFT may not use (9 atoms): 14 s on 4 vCPUs (AMD EPYC).", "r²SCAN single point, 3 runs (9 atoms): from 9 s (200 k-points, light settings) to 13 s (50 k-points, spin-polarised) on 4 vCPUs (AMD EPYC), summing to 35 s.", "r²SCAN single point, 2 runs (9 atoms): 9 s (200 k-points, spin-polarised, light settings) and 10 s (576 k-points) on 16 vCPUs (AMD EPYC).", "r²SCAN relaxation, 4 runs (9 atoms): from 11 s (240 k-points, 5 steps) to 21 s (256 k-points, 13 steps) on 16 vCPUs (AMD EPYC), summing to 64 s.", "r²SCAN relaxation (9 atoms, 80 k-points, 7 steps): 18 s on 4 vCPUs (AMD EPYC).", "r²SCAN single point with band energies (9 atoms, 288 k-points, bands at 368 k-points): 14 s on 16 vCPUs (AMD EPYC).", "Together these used 30 vCPU-minutes."]}}